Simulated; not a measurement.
{"formula": "Al2CS", "space_group": "I-42d", "property": "point defect", "of": {"defect": "N on S's site"}, "method": {"name": "r²SCAN supercell at one k-point, searched from several starting structures in PBEsol, corrected for its size, and set against HSE06's band edges", "program": "VASP 6.6.1, with our DFT code for the band edges and the permittivity, and pydefect 0.10.1 for the correction", "known_error": "Twenty-four acceptors' levels were 0.26 eV from measured ones on average, and mostly too deep, and localised holes were up to 0.8 eV too deep; formation energies were 0.5 eV off for Schottky and Frenkel pairs, nearly all in halides, and a like calculation of neutral oxygen vacancies was 0.8 eV off."}, "notes": ["Charges from +1 to −1 were calculated, in a supercell of 64 atoms whose images lie 10.0 Å apart. There, at one mean-value k-point, away from Γ, VASP relaxed ten defect structures with PBEsol, and then, with r²SCAN, the best at each charge that the defect held. A relaxation stops, often at its first step in the second functional, once it is predicted to gain under 4 meV more in the first or 8 meV in the second, and that gain is counted. One that runs out of steps may have up to 50 meV left. The size correction (after Kumagai and Oba) uses a static permittivity of 8.9 to 10.4 by axis.", "Aligned by the mean electrostatic potential, HSE06's valence-band top lies 0.47 eV below r²SCAN's, and its conduction-band bottom 0.01 eV below r²SCAN's, whose gap is 2.07 eV with the supercell's settings. Unless it is said below, a deep level stays put while those edges move, so its depth changes by that edge's shift.", "N₂ is taken as no richer than at 1000 K and 1 bar, and all else is at 0 K.", "The remaining notes are on the crystal's structure and ground state.", "The gap in r²SCAN is typically 20 to 30% too narrow, by our tests."], "caution": "Some of these results are doubtful; see the notes after them.", "values": {"host_band_gap_eV": 2.52, "stable_charges": [0, -1], "further_charges_may_be_stable": true, "transition_levels": [{"charges": "0/-1", "above_valence_band_eV": 0.56, "below_conduction_band_eV": 1.97, "kind": "hole localised at the defect"}], "formation_energy_with_fermi_level_at_valence_band_top_eV": {"0": 3.02, "-1": 3.57}, "formation_energy_with_fermi_level_in_mid_gap_eV": 2.31, "growth_for_these_energies": {"favours_the_defect": "most", "chemical_potentials_from_elements_at_0_K_eV": {"N": -2.88, "S": -2.1}, "in_equilibrium_with": ["elemental C", "solid Al₄C₃ from the Materials Project", "solid AlN from the Materials Project"]}, "unpaired_electrons": {"0": 1, "-1": 0}}, "structure": {"cell": {"a": 5.015, "c": 9.68}, "sites": [["Al", "8d", 0.1762, 0.25, 0.125], ["C", "4a", 0, 0, 0], ["S", "4b", 0, 0, 0.5]], "relaxed_in": "r²SCAN", "starting_structure": "a calculated one from the Open Quantum Materials Database"}, "ground_state": {"method": "r²SCAN", "program": "our DFT code", "energy_above_hull_meV_per_atom": 0, "magnetic_order": "none"}, "notes_on_the_results": {"notes": ["At the level (0/−1) the hole is localised on and around one C (one with 4 Al neighbours). Its energy is taken from the orbital that it empties, in the distorted cell with that orbital filled, since r²SCAN would spread it out, and moves with the valence-band top from r²SCAN to HSE06. In our tests holes that spread this far over their neighbours came out 0.2 to 0.3 eV too deep in a cell of the usual size. It isn't known whether the defect can turn positive, since no starting structure put a second hole into the first one's distortion.", "At a charge of −1, it has 4 Al at 2.01 Å, where S had 4 Al at 2.38 Å. At a charge of 0 the defect has the localised hole. 33% of its orbital is on one C, with 14% on another C nearby. The first C's 4 bonds to Al, of 1.95 to 2.01 Å, lengthen by between 0.04 and 0.06 Å.", "The following capture's numbers are only for information, and aren't settled, since the carrier is loosely trapped, and in GaN such a one's emission came out 0.8 eV too low. At a charge of 0 the defect can capture an electron from the conduction-band bottom, which frees 1.97 eV. The atoms then move, by 1.1 amu^½ Å in mass-weighted distance, and give 0.32 eV to phonons, so the emission peaks at 1.65 eV. Of that relaxation, 0.10 eV is the correction for the cell's size, mostly for the ions' polarisation beyond it. The motion and its forces are only those within the cell. By the forces that set off that motion, the phonons' mean energy is 57 meV, and so the Huang–Rhys factor is 5.5. That makes the band 0.32 eV wide at half its height in the cold, and 0.35 eV at 300 K. The two states' parabolas cross 2.2 eV up, which is the classical barrier to capture without light. Any error in HSE06's gap passes into these energies.", "With the Fermi level at the valence-band top, the formation energy is 4.02 eV at a charge of +1. By these runs that charge is never stable, and in a larger cell the defect may not keep it.", "Only the nearest neighbours are listed, so longer bonds may be left out. HSE06 often makes so wide a gap too narrow, by a few tenths of an eV or, in the widest, by over 2 eV, so levels may lie further from one edge or both than is given, and one just inside the true gap may be missed. The edges' error also passes into the formation energies of charged states, and of those with a shallow or localised carrier."]}, "run_times": {"this_property": ["Our DFT code, r²SCAN single point (8 atoms, 75 k-points): 3 s on 4 vCPUs (AMD EPYC 9R45).", "Our DFT code, HSE06 single point with band energies (8 atoms, 75 k-points, bands at 2 k-points): 16 s on 16 vCPUs (Intel Xeon).", "Our DFT code, r²SCAN single point with band energies (8 atoms, 147 k-points, bands at 4 k-points): 3 s on 4 vCPUs (AMD EPYC 9R45).", "Our DFT code, r²SCAN DFPT Γ-point phonons, permittivity and Born charges with their ground state (8 atoms, 128 k-points, further k-points of its own for the field's response): 12 s on 16 vCPUs (Intel Xeon).", "pydefect, finite-size charge corrections, 15 runs: 2 to 4 s each on 4 vCPUs (AMD EPYC), summing to 41 s.", "Its runs, timed or not, include those on the perfect crystal, and any on an element, but not those behind its hull of competing phases."]}}